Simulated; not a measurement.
{"material": "amorphous Si₄O₅N₂", "defect": "interstitial H", "method": "These results are calculated by density functional theory, in the hybrid HSE06 unless a key names another functional. The film is modelled by 6 periodic cells, with no surface, which were chosen from 32 for a low energy, a wide gap and few dangling bonds. First learned NEP potentials quenched them from the melt at about 4 K/ps and a chosen density, with springs against gas molecules, and the learned PET-MAD-S 1.6 annealed those. r²SCAN then aged each by keeping whichever of over 100 local disturbances lowered it, and r²SCAN+rVV10 relaxed it to zero stress. Plain r²SCAN then relaxed its atoms once more. Each site is a random hollow of a cell. The film only relaxes about the defect, and isn't melted or annealed with it, so an impurity that was there during growth may be bonded otherwise. The search can move the defect by a bond or more, and to another place at each charge. Our plane-wave PAW DFT code relaxed each charge at fixed volume and spin, first in r²SCAN (500 eV) from distorted starts and from the neighbouring charges' structures, and then in HSE06 (450 eV) from the best of those, at the k-point (¼, ¼, ¼), with Γ too for the band edges. Spin–orbit coupling and zero-point motion are left out. Charged cells have Kumagai and Oba's correction, and vertical levels that of Gake et al., both in our own code, with the film's dielectric constants from perturbation theory in r²SCAN, at Γ in one to three of its cells.", "known_error": "In our tests, mostly on vacancies, H and main-group guests in oxides and nitrides, a site's thermodynamic level in HSE06 moved by 0.05 eV in VASP at the same structures (root mean square), by 0.2 in a cell four times as large, and by 0.2 with 60% more starts, which moved a mean of six sites by 0.1. Most hardly moved, and a few by 1 eV or more. Those starts moved HSE06's vertical levels by 0.4 eV, and formation energies in both HSE06 and r²SCAN by 0.2, apart from two sites in Si₃N₄. Where we compared them, HSE06's gaps of such cells lay from about 1.5 eV under measured ones (SiO₂ and AlN) to about 1 over (Nb₂O₅), so whether a level near an edge is in a real film's gap isn't settled.", "check_against_measurements": "We found no measured level of an identified defect in an amorphous nitride. In HSE06, eleven vertical levels in amorphous oxides were 0.9 eV from measured absorption, photoemission and detrapping energies (root mean square), which misses our bar of 0.6, though an absorption also has the attraction that these leave out. The error in a change was 1.2 eV, against 2.1 for predicting none. HSE06's thermodynamic levels in two silicate glasses failed against redox potentials in melts: under 80% of pairs were in order, and changes were worse than predicting none. A melt compensates each charge and these cells don't, and the errors follow the defect's charge, by about 1 eV for each unit.", "warnings": ["Some of these results are doubtful; see the notes after them."], "definitions": "A level is the Fermi level at which two relaxed charges are equal in energy, whatever barrier lies between them. A vertical level keeps the atoms of its first charge, and has no attraction between electron and hole. Each method's edges are its own highest filled and lowest empty levels of the same cell with nothing added. They can be tail states, and they and the film's own traps can lie on the miscoordinated atoms that a fast quench leaves. U is the level at which a charge gains an electron less that at which it loses one. It is given only at sites where every carrier is on or beside the defect, so its mean needn't be the difference of the mean levels. A carrier counts as spread if under about half of it lies in a sphere of 15 atoms' volume. So small a cell can't hold a shallow, hydrogen-like state. A state with no unpaired electron is spin-restricted. Each method has its own state of each charge, which is the lowest that it found, except that one with a spread carrier has to be 0.7 eV lower to count, and one with a carrier trapped elsewhere 0.5 eV. Charges that weren't tried can be lower, as the film itself can trap further carriers. A bond is any contact within 0.45 Å of the covalent radii's sum that no third atom bridges at over 80°. Formation energies have the Fermi level at the method's own valence edge, and exchange atoms with H₂ molecules. They leave out what the glass itself gained, where undoing the defect shows a gain.", "charges_tried": ["+1", "0", "−1"], "sites": 6, "levels": [{"charges": "+1/0", "above_valence_edge_in_hse06_ev": {"mean": 3.45, "standard_deviation": 0.59, "sites": 6}, "below_conduction_edge_in_hse06_ev": {"mean": 2.0, "standard_deviation": 0.33, "sites": 6}, "above_valence_edge_by_site_in_hse06_ev": [3.8, 3.31, 2.63, 3.75, 2.97, 4.24], "above_valence_edge_where_all_carriers_are_on_or_beside_the_defect_in_hse06_ev": {"mean": 3.6, "standard_deviation": 0.9, "sites": 2}, "above_valence_edge_in_r2scan_ev": {"mean": 2.66, "standard_deviation": 0.57, "sites": 6}, "notes_on_hse06": ["At 4 of the 6 sites a carrier lies mainly on the film's atoms beyond the defect's first neighbours at charge 0, in a trap that the film has anyway or that the defect made."]}, {"charges": "0/−1", "above_valence_edge_in_hse06_ev": {"mean": 2.51, "standard_deviation": 1.15, "sites": 6}, "below_conduction_edge_in_hse06_ev": {"mean": 2.94, "standard_deviation": 0.98, "sites": 6}, "above_valence_edge_by_site_in_hse06_ev": [4.48, 2.75, 2.72, 1.74, 1.08, 2.3], "above_valence_edge_where_all_carriers_are_on_or_beside_the_defect_in_hse06_ev": {"mean": 1.69, "standard_deviation": 0.86, "sites": 2}, "above_valence_edge_in_r2scan_ev": {"mean": 1.85, "standard_deviation": 1.15, "sites": 6}, "notes_on_hse06": ["At 4 of the 6 sites a carrier lies mainly on the film's atoms beyond the defect's first neighbours at charge 0, in a trap that the film has anyway or that the defect made."]}, {"charges": "+1/−1", "above_valence_edge_in_hse06_ev": {"mean": 2.98, "standard_deviation": 0.71, "sites": 6}, "below_conduction_edge_in_hse06_ev": {"mean": 2.47, "standard_deviation": 0.44, "sites": 6}, "above_valence_edge_by_site_in_hse06_ev": [4.14, 3.03, 2.67, 2.75, 2.02, 3.27], "above_valence_edge_in_r2scan_ev": {"mean": 2.25, "standard_deviation": 0.7, "sites": 6}}], "vertical_levels": [{"from_charge": "0", "to_charge": "+1", "above_valence_edge_in_hse06_ev": {"mean": 0.07, "sites": 1}, "below_conduction_edge_in_hse06_ev": {"mean": 5.02, "sites": 1}, "above_valence_edge_by_site_in_hse06_ev": [null, null, null, null, 0.07, null], "notes_on_hse06": ["At 5 of the 6 sites there is no value, as a carrier lay away from the defect, the orbital nearest the gap wasn't the defect's, the changed state wasn't found on it, or a calculation failed. The mean leaves such sites out."]}, {"from_charge": "0", "to_charge": "−1", "above_valence_edge_in_hse06_ev": {"mean": 4.61, "sites": 1}, "below_conduction_edge_in_hse06_ev": {"mean": 0.47, "sites": 1}, "above_valence_edge_by_site_in_hse06_ev": [null, null, null, null, 4.61, null], "notes_on_hse06": ["At 5 of the 6 sites there is no value, as a carrier lay away from the defect, the orbital nearest the gap wasn't the defect's, the changed state wasn't found on it, or a calculation failed. The mean leaves such sites out."]}, {"from_charge": "−1", "to_charge": "0", "above_valence_edge_in_hse06_ev": {"mean": 0.84, "standard_deviation": 0.16, "sites": 2}, "below_conduction_edge_in_hse06_ev": {"mean": 4.8, "standard_deviation": 0.28, "sites": 2}, "above_valence_edge_by_site_in_hse06_ev": [0.95, 0.73, null, null, null, null], "notes_on_hse06": ["At 4 of the 6 sites there is no value, as a carrier lay away from the defect, the orbital nearest the gap wasn't the defect's, the changed state wasn't found on it, or a calculation failed. The mean leaves such sites out."]}], "u_by_charge_in_hse06_ev": {"0": {"mean": -1.92, "standard_deviation": 0.04, "sites": 2}}, "states_in_hse06": [{"charge": "+1", "sites_by_where_its_carriers_lie": {"on or beside the defect": 6}, "sites_where_it_is_the_lowest_of_the_charges_tried_somewhere_in_the_gap": 6, "sites_by_unpaired_electrons": {"0": 6}, "bonds_of_the_added_H": {"N": {"mean_number": 0.8, "mean_length_angstrom": 1.02}, "O": {"mean_number": 0.3, "mean_length_angstrom": 1.22}}, "formation_energy_in_hse06_ev": {"mean": -2.32, "standard_deviation": 0.72, "sites": 6}, "formation_energy_in_r2scan_ev": {"mean": -1.6, "standard_deviation": 0.72, "sites": 6}}, {"charge": "0", "sites_by_where_its_carriers_lie": {"some trapped elsewhere in the film": 4, "on or beside the defect": 2}, "sites_where_it_is_the_lowest_of_the_charges_tried_somewhere_in_the_gap": 2, "sites_by_unpaired_electrons": {"1": 6}, "sites_by_element_with_most_spin": {"Si": 4, "N": 1, "H": 1}, "the_guests_spin_and_bonds_are_of": "the 2 of these sites with no carrier elsewhere", "spin_on_the_added_H_where_the_state_has_unpaired_electrons": {"mean": 0.59, "standard_deviation": 0.52, "sites": 2}, "bonds_of_the_added_H": {"O": {"mean_number": 0.5, "mean_length_angstrom": 0.97}}, "formation_energy_in_hse06_ev": {"mean": 1.13, "standard_deviation": 0.93, "sites": 6}, "formation_energy_in_r2scan_ev": {"mean": 1.06, "standard_deviation": 0.92, "sites": 6}}, {"charge": "−1", "sites_where_it_is_the_lowest_of_the_charges_tried_somewhere_in_the_gap": 6, "sites_by_unpaired_electrons": {"0": 6}, "bonds_of_the_added_H": {"Si": {"mean_number": 1.0, "mean_length_angstrom": 1.47}}, "formation_energy_in_hse06_ev": {"mean": 3.64, "standard_deviation": 1.01, "sites": 6}, "formation_energy_in_r2scan_ev": {"mean": 2.91, "standard_deviation": 0.97, "sites": 6}}], "film": {"cells": 6, "atoms_in_a_cell": {"N": 20, "O": 50, "Si": 40}, "atoms_of_all_its_cells_by_number_of_bonds_in_r2scan": {"N": {"2": 3, "3": 117}, "O": {"2": 298, "3": 2}, "Si": {"3": 1, "4": 239}}, "density_in_r2scan_rvv10_g_per_cm3": 2.5, "static_dielectric_constant_in_r2scan": 4.69, "electronic_dielectric_constant_in_r2scan": 2.55, "gap_in_hse06_ev": 5.45, "gap_in_r2scan_ev": 4.48, "cells_found_to_trap_one_hole_stably_with_nothing_added_in_hse06": "6 of 6", "level_of_that_hole_above_valence_edge_in_hse06_ev": {"mean": 0.21, "standard_deviation": 0.18, "sites": 6}, "cells_found_to_trap_one_electron_stably_with_nothing_added_in_hse06": "6 of 6", "level_of_that_electron_above_valence_edge_in_hse06_ev": {"mean": 4.62, "standard_deviation": 0.86, "sites": 6}}, "notes_on_the_results": {"warnings": ["HSE06 often shares a hole between two O in silica, as at five of our six sites of Al there, where spin resonance finds it on one."]}, "run_times": ["a batch of r²SCAN relaxations in our DFT code, 121 runs (110 to 111 atoms): 12 to 1,009 s each on 16 vCPUs (AMD EPYC).", "a batch of r²SCAN single points in our DFT code, 6 runs (110 atoms): 8 to 16 s each on 16 vCPUs (AMD EPYC).", "a batch of HSE06 relaxations in our DFT code, 33 runs (2 to 111 atoms): 13 to 1,108 s each on 16 vCPUs (AMD EPYC).", "a batch of HSE06 single points in our DFT code, 9 runs (110 to 111 atoms): 26 to 239 s each on 16 vCPUs (AMD EPYC)."]}